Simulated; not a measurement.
{"subject": "A step of wet etching: the Si–C bond of SiF₃–CH₂OH, attacked in water by HF, with 3 further water molecules", "context": "The cluster is a free molecule that stands for one site of a low-k film, as made or after a plasma, with no lattice to hold it. The etchant is met in dilute HF. Clusters and etchants are crossed systematically, so this needn't be a workable etch, and one step's rate isn't a film's etch rate.", "cluster_smiles": "O[CH2:2][Si:1](F)(F)F", "etchant_smiles": "[FH:3]", "numbered_atoms": "1 is the centre, 2 leaves it, and 3 or an atom like it attacks. Protons on N, O, S and halogens are free to move, so the names are of the starting forms.", "total_charge": 0, "method": {"search": "A learned potential (OrbMol-v2), with a correction for the solvent that we fitted to DFT, searched at random for the complexes, intermediates and saddles, with protons passing directly or by way of the other molecules. It kept only paths on which the named etchant breaks the named bond, though a water may bind the centre too, and which leave the cluster's other bonds whole. So an attack by another of the molecules, on another bond or on a capping group may be faster. Most of that search ran on a quicker network that we taught to copy the potential, which then refined the lowest. All structures are closed shells, so no path by way of radicals, or of the solid's own electrons and holes, was searched.", "structures_and_vibrations": "B3LYP-D4 in PySCF, in a C-PCM continuum of water with SMD's radii (but at least 2 Å for metals), then converged the lowest candidates, followed each saddle downhill to both its ends by relaxations in short steps, and gave the vibrations, by differences of its forces. Its basis is def2-SVP on H to F, and def2-TZVP on heavier atoms without the main groups' f functions, with diffuse functions on N, chalcogens and halogens. Every structure, vibration and energy here is from DFT or beyond. ", "energies": "Final energies are single points by PySCF, in the def2-TZVPD basis with density fitting, in SMD's continuum of water at 25 °C, with SMD18's radii for Br and I and at least 2 Å for each metal. Elements past Kr have def2's scalar-relativistic core potentials, and there is no other relativity, no spin–orbit coupling and no counterpoise correction. The second continuum is C-PCM, with 1.2 times the van der Waals radii (1.32 Å for H, and at least 2.4 Å for metals) and no surface tensions. The values in a vacuum are on the same structures. There most ions with two or more negative charges don't bind their last electrons, which only the basis holds in. CCSD(T) is a composite estimate of its basis limit in a vacuum, with ωB97M-V's solvation energy added: Hartree–Fock in quadruple zeta, MP2's correlation extrapolated from triple and quadruple zeta (both by PySCF), and Psi4's DLPNO-CCSD(T) less its local MP2 in triple zeta, with its normal cut-offs, but for a tight one on pairs and looser ones on triples. The bases are jun-cc-pV(n+d)Z for H, B to F and Al to Cl, cc-pwCVnZ for the d block, and aug-cc-pwCVnZ less its highest diffuse shell for the heavier p block, with core potentials from Cu on. The d block's outer cores and the heavier p block's d shells are correlated, and other cores are frozen. On 14 small reactions of ours, the local approximation was 0.014 eV (0.6% of their mean size) from canonical CCSD(T) on average, and at most 0.04 eV (3%), and bound every complex a little too weakly.", "charges_and_bond_orders": "Charges, Wiberg's bond orders (both in intrinsic atomic orbitals) and frontier levels are ωB97M-V's in SMD. Atoms are numbered by their lines in that point's own structure, and angles are in degrees.", "free_energies": "A free energy adds to each method's energy the zero-point and thermal terms of a rigid rotor and harmonic oscillator, with Grimme's free-rotor entropy for soft modes, at 1 mol/L. Each state is the lowest arrangement that was found for it, with no symmetry number or entropy of conformers, so values are for one bond. Changes of conformer and of hydrogen bonds, the moves of protons away from an intermediate's centre or within the reactants' and products' complexes, and a metal's uptake of water are all taken to be fast.", "barriers_and_rates": "The barrier is the largest rise in free energy along the path, from the separate reactants, their complex, or any intermediate that is reached before that rise's top. B3LYP-D4, with estimated thermal terms, judges which minima off the path are so reached. But where such a minimum seemed deep enough to raise the barrier, and its way in lay within about 30 kJ/mol of that top, ωB97M-V at 25 °C settles it for all methods. Every method's barrier is along the path that is lowest by ωB97M-V, which needn't be its own lowest. Rates are Eyring's, with no tunnelling or recrossing. The continuum is that of pure water at 25 °C at every temperature, which is a rough stand-in for a hot or concentrated bath, and its own entropy is counted in the energy. Bringing molecules together costs a gas's entropy here, so a barrier from the separate reactants probably grows too fast with temperature, by roughly 15 kJ/mol in 100 K, and these rates give no reliable activation energy."}, "known_errors": "These calculations missed their check against measurements, in every method. On 31 measured rates of molecules in water, ωB97M-V's barriers are 13 kJ/mol (17%) off on average, which is over a hundredfold in rate. It orders 49 of 53 clearly different pairs of molecules' rates rightly, but its differences are about as far off as the measured ones are large. Against 19 etch rates of Si, Ge and their compounds, each taken as one site's barrier, it's 27 kJ/mol (30%) off, and orders only 16 of 21 clear pairs rightly, so it doesn't predict selectivities. Its 22 activation energies are 30 kJ/mol (51%) too low on average. No molecule tested an oxidation, fluoride's attack on Si, or any bond of Si or Ge but Si–O, and nothing tested HfO₂, ZrO₂, a low-k film or any III–V compound but AlN. In our own tests, three new searches in place of the one, with an earlier and less thorough way of following them up, moved 102 barriers by 4 kJ/mol (6%) on average, 13 of them by over 10, and by at most 26. Converging and vibrating the structures again in a triple-zeta basis on every atom moved 21 smaller cases' barriers by 1.2 kJ/mol (1.4%) on average, and by at most 4. The forces leave out the grid's response. Adding it, on a finer grid, moved 34 structures' free energies by 0.3 kJ/mol on average (0.4% of a typical barrier), and by at most 3.", "separate_reactants": {"about": "The zero of every level is the cluster alone at 1 mol/L, and the etchant together with its waters at 1 mol/L, each in the continuum.", "cluster": {"centre": "Si3", "centre's_charge": 2.05, "centre's_neighbours": [{"atoms": "Si3–C2", "group": "CH₂(O), which leaves", "length_ang": 1.845, "bond_order": 0.8, "charge": -0.49}, {"atoms": "Si3–F4", "group": "F", "length_ang": 1.594, "bond_order": 0.66, "charge": -0.57, "hydrogen_bonds_accepted": 0, "angle_from_the_leaving_atom": 113}, {"atoms": "Si3–F5", "group": "F", "length_ang": 1.594, "bond_order": 0.66, "charge": -0.57, "hydrogen_bonds_accepted": 0, "angle_from_the_leaving_atom": 113}, {"atoms": "Si3–F6", "group": "F", "length_ang": 1.593, "bond_order": 0.66, "charge": -0.57, "hydrogen_bonds_accepted": 0, "angle_from_the_leaving_atom": 111}], "highest_filled_eV": -10.919, "lowest_empty_eV": 0.806}, "etchant_with_its_waters": {"molecules": "HF + 3 H₂O", "highest_filled_eV": -11.694}}, "mechanism": "associative: the centre takes a new group, and the bond breaks afterwards", "lowest_path_found": [{"point": "the reactants' complex", "molecules": "SiCH₃OF₃ + HF + 3 H₂O", "free_energy_at_25_C_kJ_per_mol": {"ωB97M-V": 25.1, "PBE0-D3(BJ)": 20.3, "r²SCAN-D4": 18.7, "LC-ωPBE-D3(BJ)": 24.8, "CCSD(T)": 28.8, "ωB97M-V in C-PCM": 27.5}, "energy_without_thermal_terms_by_ωB97M-V_kJ_per_mol": -28.9, "centre": "Si3", "centre's_charge": 2.0, "centre's_neighbours": [{"atoms": "Si3–C2", "group": "CH₂(O), which leaves", "length_ang": 1.855, "bond_order": 0.82, "charge": -0.49}, {"atoms": "Si3–F4", "group": "F", "length_ang": 1.595, "bond_order": 0.66, "charge": -0.57, "hydrogen_bonds_accepted": 0, "angle_from_the_leaving_atom": 113}, {"atoms": "Si3–F5", "group": "F", "length_ang": 1.596, "bond_order": 0.66, "charge": -0.57, "hydrogen_bonds_accepted": 0, "angle_from_the_leaving_atom": 113}, {"atoms": "Si3–F6", "group": "F", "length_ang": 1.596, "bond_order": 0.66, "charge": -0.57, "hydrogen_bonds_accepted": 0, "angle_from_the_leaving_atom": 112}]}, {"point": "saddle 1", "what": "Between the two ends of its descents, Si3–F7 forms, H14 moves from F7 to O10 and H20 moves from O10 to O8.", "unstable_mode_per_cm": "99i", "that_mode_mostly_changes": ["Si3–F7", "F7–H14"], "free_energy_at_25_C_kJ_per_mol": {"ωB97M-V": 31.7, "PBE0-D3(BJ)": 30.0, "r²SCAN-D4": 21.4, "LC-ωPBE-D3(BJ)": 33.4, "CCSD(T)": 41.1, "ωB97M-V in C-PCM": 35.5}, "energy_without_thermal_terms_by_ωB97M-V_kJ_per_mol": -23.1, "centre": "Si3", "centre's_charge": 1.97, "centre's_neighbours": [{"atoms": "Si3–C2", "group": "CH₂(O), which leaves", "length_ang": 1.866, "bond_order": 0.81, "charge": -0.48}, {"atoms": "Si3–F4", "group": "F", "length_ang": 1.599, "bond_order": 0.65, "charge": -0.57, "hydrogen_bonds_accepted": 0, "angle_from_the_leaving_atom": 119}, {"atoms": "Si3–F5", "group": "F", "length_ang": 1.598, "bond_order": 0.65, "charge": -0.57, "hydrogen_bonds_accepted": 0, "angle_from_the_leaving_atom": 118}, {"atoms": "Si3–F6", "group": "F", "length_ang": 1.617, "bond_order": 0.62, "charge": -0.59, "hydrogen_bonds_accepted": 0, "angle_from_the_leaving_atom": 103}, {"atoms": "Si3–F7", "group": "F", "length_ang": 2.498, "bond_order": 0.12, "charge": -0.61, "hydrogen_bonds_accepted": 2, "angle_from_the_leaving_atom": 80}], "other_changing_bonds": [{"atoms": "F7–H14", "length_ang": 1.21, "bond_order": 0.34}, {"atoms": "O8–H20", "length_ang": 1.525, "bond_order": 0.19}, {"atoms": "O10–H14", "length_ang": 1.143, "bond_order": 0.48}, {"atoms": "O10–H20", "length_ang": 1.031, "bond_order": 0.64}]}, {"point": "intermediate 1", "what": "an adduct", "molecules": "SiCH₃OF₄⁻ + H₃O⁺ + 2 H₂O", "free_energy_at_25_C_kJ_per_mol": {"ωB97M-V": -5.7, "PBE0-D3(BJ)": -3.7, "r²SCAN-D4": -12.7, "LC-ωPBE-D3(BJ)": -3.9, "CCSD(T)": 2.3, "ωB97M-V in C-PCM": 7.6}, "energy_without_thermal_terms_by_ωB97M-V_kJ_per_mol": -71.5, "centre": "Si3", "centre's_charge": 1.94, "centre's_neighbours": [{"atoms": "Si3–C2", "group": "CH₂(O), which leaves", "length_ang": 1.89, "bond_order": 0.75, "charge": -0.5}, {"atoms": "Si3–F4", "group": "F", "length_ang": 1.64, "bond_order": 0.61, "charge": -0.6, "hydrogen_bonds_accepted": 0, "angle_from_the_leaving_atom": 124}, {"atoms": "Si3–F5", "group": "F", "length_ang": 1.696, "bond_order": 0.51, "charge": -0.65, "hydrogen_bonds_accepted": 0, "angle_from_the_leaving_atom": 90}, {"atoms": "Si3–F6", "group": "F", "length_ang": 1.65, "bond_order": 0.58, "charge": -0.59, "hydrogen_bonds_accepted": 1, "angle_from_the_leaving_atom": 120}, {"atoms": "Si3–F7", "group": "F", "length_ang": 1.732, "bond_order": 0.47, "charge": -0.62, "hydrogen_bonds_accepted": 1, "angle_from_the_leaving_atom": 93}]}, {"point": "saddle 2", "what": "Between the two ends of its descents, Si3–O8 forms, Si3–C2 breaks, H15 moves from O10 to O8, H16 moves from O8 to C2 and H20 moves from O9 to O10.", "unstable_mode_per_cm": "1204i", "that_mode_mostly_changes": ["O8–H16", "C2–H16"], "free_energy_at_25_C_kJ_per_mol": {"ωB97M-V": 121.5, "PBE0-D3(BJ)": 117.0, "r²SCAN-D4": 100.2, "LC-ωPBE-D3(BJ)": 121.9, "CCSD(T)": 132.4, "ωB97M-V in C-PCM": 126.8}, "energy_without_thermal_terms_by_ωB97M-V_kJ_per_mol": 71.3, "centre": "Si3", "centre's_charge": 2.03, "centre's_neighbours": [{"atoms": "Si3–C2", "group": "CH₃(O), which leaves", "length_ang": 2.09, "bond_order": 0.4, "charge": -0.42}, {"atoms": "Si3–F4", "group": "F", "length_ang": 1.617, "bond_order": 0.62, "charge": -0.59, "hydrogen_bonds_accepted": 0, "angle_from_the_leaving_atom": 110}, {"atoms": "Si3–F5", "group": "F", "length_ang": 1.659, "bond_order": 0.55, "charge": -0.6, "hydrogen_bonds_accepted": 0, "angle_from_the_leaving_atom": 84}, {"atoms": "Si3–F6", "group": "F", "length_ang": 1.653, "bond_order": 0.55, "charge": -0.61, "hydrogen_bonds_accepted": 0, "angle_from_the_leaving_atom": 84}, {"atoms": "Si3–F7", "group": "F", "length_ang": 1.622, "bond_order": 0.63, "charge": -0.58, "hydrogen_bonds_accepted": 0, "angle_from_the_leaving_atom": 140}, {"atoms": "Si3–O8", "group": "OH₂", "length_ang": 2.886, "bond_order": 0.04, "charge": -0.69, "hydrogen_bonds_accepted": 1, "angle_from_the_leaving_atom": 62}], "other_changing_bonds": [{"atoms": "C2–H16", "length_ang": 1.337, "bond_order": 0.47}, {"atoms": "O8–H16", "length_ang": 1.334, "bond_order": 0.3}], "other_imaginary_modes_counted_as_real_per_cm": ["2i"]}, {"point": "the products' complex", "molecules": "SiHOF₄⁻ + CH₅O⁺ + 2 H₂O", "free_energy_at_25_C_kJ_per_mol": {"ωB97M-V": -111.3, "PBE0-D3(BJ)": -104.9, "r²SCAN-D4": -121.8, "LC-ωPBE-D3(BJ)": -107.7, "CCSD(T)": -108.5, "ωB97M-V in C-PCM": -106.4}, "energy_without_thermal_terms_by_ωB97M-V_kJ_per_mol": -177.4, "centre": "Si3", "centre's_charge": 2.06, "centre's_neighbours": [{"atoms": "Si3–C2", "group": "CH₃(O), which leaves", "length_ang": 4.462, "bond_order": 0, "charge": -0.22}, {"atoms": "Si3–F4", "group": "F", "length_ang": 1.634, "bond_order": 0.6, "charge": -0.6, "hydrogen_bonds_accepted": 0}, {"atoms": "Si3–F5", "group": "F", "length_ang": 1.707, "bond_order": 0.49, "charge": -0.61, "hydrogen_bonds_accepted": 1}, {"atoms": "Si3–F6", "group": "F", "length_ang": 1.688, "bond_order": 0.53, "charge": -0.64, "hydrogen_bonds_accepted": 0}, {"atoms": "Si3–F7", "group": "F", "length_ang": 1.632, "bond_order": 0.6, "charge": -0.6, "hydrogen_bonds_accepted": 0}, {"atoms": "Si3–O10", "group": "OH", "length_ang": 1.667, "bond_order": 0.69, "charge": -0.88, "hydrogen_bonds_accepted": 1}]}], "barrier": {"at_25_C_kJ_per_mol": {"ωB97M-V": 127.2, "PBE0-D3(BJ)": 120.6, "r²SCAN-D4": 112.9, "LC-ωPBE-D3(BJ)": 125.8, "CCSD(T)": 132.4, "ωB97M-V in C-PCM": 126.8}, "range_over_the_methods_kJ_per_mol": 19.5, "that_range_as_percent_of_ωB97M-V's_barrier": 15, "by_ωB97M-V_it_runs": "from intermediate 1 to saddle 2", "its_parts_by_ωB97M-V_kJ_per_mol": {"energy_in_a_vacuum": 120.3, "the_continuum": 22.6, "zero_point_energy": -13.4, "thermal_enthalpy": -0.2, "minus_T_times_entropy": -2.1}, "the_same_rise_by_the_structures'_B3LYP-D4_kJ_per_mol": 139.9}, "rates": [{"celsius": 25, "barrier_by_ωB97M-V_kJ_per_mol": 127.2, "log10_of_the_rate_per_second_with_1_mol_per_L_of_etchant": {"ωB97M-V": -9.5, "PBE0-D3(BJ)": -8.3, "r²SCAN-D4": -7.0, "LC-ωPBE-D3(BJ)": -9.2, "CCSD(T)": -10.4, "ωB97M-V in C-PCM": -9.4}, "log10_of_the_dilute_rate_constant_from_the_separate_reactants_by_ωB97M-V_L_per_mol_s": -8.5}, {"celsius": 80, "barrier_by_ωB97M-V_kJ_per_mol": 131.4, "log10_of_the_rate_per_second_with_1_mol_per_L_of_etchant": {"ωB97M-V": -6.6, "PBE0-D3(BJ)": -5.9, "r²SCAN-D4": -3.8, "LC-ωPBE-D3(BJ)": -6.6, "CCSD(T)": -8.2, "ωB97M-V in C-PCM": -7.3}}], "another_path": {"mechanism": "associative: the centre takes a new group, and the bond breaks afterwards", "points": ["the reactants' complex", {"point": "saddle 3", "what": "Between the two ends of its descents, Si3–F7 forms, Si3–O10 forms and H18 moves from F7 to O8.", "unstable_mode_per_cm": "97i", "that_mode_mostly_changes": ["Si3–F7"], "free_energy_at_25_C_kJ_per_mol": {"ωB97M-V": 63.0, "PBE0-D3(BJ)": 74.1, "r²SCAN-D4": 61.5, "LC-ωPBE-D3(BJ)": 67.9, "CCSD(T)": 74.0, "ωB97M-V in C-PCM": 75.2}, "energy_without_thermal_terms_by_ωB97M-V_kJ_per_mol": 7.4, "centre": "Si3", "centre's_charge": 1.9, "centre's_neighbours": [{"atoms": "Si3–C2", "group": "CH₂(O), which leaves", "length_ang": 1.885, "bond_order": 0.75, "charge": -0.47}, {"atoms": "Si3–F4", "group": "F", "length_ang": 1.648, "bond_order": 0.57, "charge": -0.61, "hydrogen_bonds_accepted": 0, "angle_from_the_leaving_atom": 101}, {"atoms": "Si3–F5", "group": "F", "length_ang": 1.666, "bond_order": 0.54, "charge": -0.59, "hydrogen_bonds_accepted": 1, "angle_from_the_leaving_atom": 101}, {"atoms": "Si3–F6", "group": "F", "length_ang": 1.649, "bond_order": 0.58, "charge": -0.61, "hydrogen_bonds_accepted": 0, "angle_from_the_leaving_atom": 103}, {"atoms": "Si3–F7", "group": "FH", "length_ang": 2.378, "bond_order": 0.15, "charge": -0.53, "hydrogen_bonds_accepted": 0, "angle_from_the_leaving_atom": 177}, {"atoms": "Si3–O10", "group": "OH₂", "length_ang": 1.942, "bond_order": 0.37, "charge": -0.67, "hydrogen_bonds_accepted": 0, "angle_from_the_leaving_atom": 99}], "other_changing_bonds": [{"atoms": "F7–H18", "length_ang": 1.044, "bond_order": 0.51}, {"atoms": "O8–H18", "length_ang": 1.348, "bond_order": 0.3}]}, {"point": "intermediate 2", "what": "an adduct", "molecules": "SiCH₅O₂F₄⁻ + H₃O⁺ + H₂O", "free_energy_at_25_C_kJ_per_mol": {"ωB97M-V": 14.6, "PBE0-D3(BJ)": 23.6, "r²SCAN-D4": 8.6, "LC-ωPBE-D3(BJ)": 17.4, "CCSD(T)": 27.3, "ωB97M-V in C-PCM": 28.0}, "energy_without_thermal_terms_by_ωB97M-V_kJ_per_mol": -52.0, "centre": "Si3", "centre's_charge": 1.89, "centre's_neighbours": [{"atoms": "Si3–C2", "group": "CH₂(O), which leaves", "length_ang": 1.925, "bond_order": 0.69, "charge": -0.48}, {"atoms": "Si3–F4", "group": "F", "length_ang": 1.684, "bond_order": 0.54, "charge": -0.63, "hydrogen_bonds_accepted": 0, "angle_from_the_leaving_atom": 170}, {"atoms": "Si3–F5", "group": "F", "length_ang": 1.696, "bond_order": 0.51, "charge": -0.65, "hydrogen_bonds_accepted": 0, "angle_from_the_leaving_atom": 90}, {"atoms": "Si3–F6", "group": "F", "length_ang": 1.72, "bond_order": 0.48, "charge": -0.64, "hydrogen_bonds_accepted": 0, "angle_from_the_leaving_atom": 91}, {"atoms": "Si3–F7", "group": "F", "length_ang": 1.7, "bond_order": 0.5, "charge": -0.6, "hydrogen_bonds_accepted": 1, "angle_from_the_leaving_atom": 97}, {"atoms": "Si3–O10", "group": "OH₂", "length_ang": 2.089, "bond_order": 0.28, "charge": -0.69, "hydrogen_bonds_accepted": 0, "angle_from_the_leaving_atom": 88}]}, {"point": "saddle 4", "what": "Between the two ends of its descents, Si3–C2 breaks and H19 moves from O10 to C2.", "unstable_mode_per_cm": "1492i", "that_mode_mostly_changes": ["C2–H19", "O10–H19"], "free_energy_at_25_C_kJ_per_mol": {"ωB97M-V": 122.9, "PBE0-D3(BJ)": 121.9, "r²SCAN-D4": 101.6, "LC-ωPBE-D3(BJ)": 123.2, "CCSD(T)": 140.2, "ωB97M-V in C-PCM": 136.0}, "energy_without_thermal_terms_by_ωB97M-V_kJ_per_mol": 62.9, "centre": "Si3", "centre's_charge": 1.99, "centre's_neighbours": [{"atoms": "Si3–C2", "group": "CH₂(O), which leaves", "length_ang": 2.239, "bond_order": 0.32, "charge": -0.48}, {"atoms": "Si3–F4", "group": "F", "length_ang": 1.651, "bond_order": 0.57, "charge": -0.62, "hydrogen_bonds_accepted": 0, "angle_from_the_leaving_atom": 173}, {"atoms": "Si3–F5", "group": "F", "length_ang": 1.674, "bond_order": 0.53, "charge": -0.63, "hydrogen_bonds_accepted": 0, "angle_from_the_leaving_atom": 86}, {"atoms": "Si3–F6", "group": "F", "length_ang": 1.685, "bond_order": 0.51, "charge": -0.62, "hydrogen_bonds_accepted": 1, "angle_from_the_leaving_atom": 85}, {"atoms": "Si3–F7", "group": "F", "length_ang": 1.684, "bond_order": 0.52, "charge": -0.59, "hydrogen_bonds_accepted": 1, "angle_from_the_leaving_atom": 91}, {"atoms": "Si3–O10", "group": "OH₂", "length_ang": 1.847, "bond_order": 0.43, "charge": -0.8, "hydrogen_bonds_accepted": 0, "angle_from_the_leaving_atom": 78}], "other_changing_bonds": [{"atoms": "C2–H19", "length_ang": 1.437, "bond_order": 0.35}, {"atoms": "O10–H19", "length_ang": 1.206, "bond_order": 0.41}]}, "the products' complex"], "barrier_at_25_C_kJ_per_mol": {"ωB97M-V": 128.6, "PBE0-D3(BJ)": 125.5, "r²SCAN-D4": 114.3, "LC-ωPBE-D3(BJ)": 127.1, "CCSD(T)": 140.2, "ωB97M-V in C-PCM": 136.0}}, "net_reaction": {"about": "That bond's reaction with the neutral reagent, between separate molecules in the continuum with no explicit water, each at 1 mol/L but for water, which is pure. Against eight measured equilibria, ωB97M-V's net reactions are 28 kJ/mol (109%) too favourable for the four in which HF replaces a borate's OH, and 6 (47%) off on average for the rest. Against the NBS tables (Wagman et al., J. Phys. Chem. Ref. Data 11, Suppl. 2, 1982), ωB97M-V in SMD hydrates a lone HF 14 kJ/mol (43%) too weakly, and a water 4 kJ/mol (16%) too strongly, which by itself makes the side with HF too high.", "smiles": "F + OC[Si](F)(F)F >> CO + F[Si](F)(F)F", "free_energy_at_25_C_kJ_per_mol": {"ωB97M-V": -121.8, "PBE0-D3(BJ)": -116.5, "r²SCAN-D4": -130.1, "LC-ωPBE-D3(BJ)": -115.6, "CCSD(T)": -128.4, "ωB97M-V in C-PCM": -125.8}, "energy_without_thermal_terms_by_ωB97M-V_kJ_per_mol": -121.4}, "other_saddles_or_held_points": {"about": "These are the structures' own B3LYP-D4 energies, with no thermal terms, above the reactants' complex. None is on the paths above.", "list": [{"between": ["intermediate 2", "an adduct"], "is_a_saddle": true, "energy_kJ_per_mol": 42.2, "changing_bonds_ang": ["Si–F 2.35", "F–H 1.06", "O–H 1.32"]}]}, "starts_in_the_search": 7883, "series": ["SiF₃ bound to an organic group, in which what changes is the group that leaves", "SiF₃–CH₂OH with each etchant"], "structures_ang": {"the separate cluster": ["O -0.193 0.431 1.613", "C -0.489 0.531 0.222", "Si 0.555 -0.676 -0.704", "F 2.118 -0.425 -0.519", "F 0.308 -2.189 -0.265", "F 0.264 -0.604 -2.269", "H -0.731 1.080 2.092", "H -1.551 0.310 0.005", "H -0.282 1.542 -0.176"], "the reactants' complex": ["O 1.336 0.608 -0.792", "C 0.613 1.830 -0.935", "Si -1.166 1.689 -0.431", "F -1.359 1.183 1.069", "F -1.994 0.668 -1.335", "F -1.921 3.091 -0.533", "F -0.189 -1.730 2.361", "O -1.347 -2.271 0.327", "O 0.244 -1.706 -1.725", "O 1.776 0.087 1.797", "H 1.519 0.438 0.172", "H 0.643 2.130 -1.995", "H 1.087 2.650 -0.365", "H -0.697 -1.947 1.489", "H -0.763 -2.067 -0.463", "H -2.148 -1.734 0.216", "H 0.707 -0.877 -1.444", "H 0.944 -2.368 -1.836", "H 1.070 -0.541 2.063", "H 1.644 0.867 2.358"], "saddle 1": ["O -0.739 -0.006 -1.750", "C -1.834 0.660 -1.128", "Si -1.521 1.476 0.521", "F -1.191 3.040 0.568", "F -0.636 0.688 1.592", "F -2.978 1.469 1.223", "F 0.766 1.634 -0.473", "O 1.755 -1.821 1.224", "O -0.247 -2.381 -0.489", "O 2.423 0.618 0.853", "H 0.062 0.526 -1.547", "H -2.266 1.431 -1.795", "H -2.632 -0.081 -0.955", "H 1.629 1.116 0.198", "H 1.401 -1.956 2.117", "H 1.011 -2.056 0.603", "H -0.422 -1.558 -1.009", "H -0.019 -3.056 -1.146", "H 3.275 0.623 0.384", "H 2.164 -0.368 1.009"], "intermediate 1": ["O -1.253 -0.278 1.467", "C -0.356 0.834 1.686", "Si 1.429 0.657 1.091", "F 2.700 0.350 2.081", "F 1.675 2.321 1.309", "F 1.776 0.809 -0.515", "F 1.278 -1.052 0.857", "O 0.223 -2.306 -1.321", "O -1.673 -0.603 -1.049", "O -0.554 1.487 -2.060", "H -0.805 -1.101 1.721", "H -0.347 1.090 2.761", "H -0.808 1.694 1.170", "H 0.724 -1.984 -0.540", "H -0.989 -1.347 -1.237", "H -0.007 -3.228 -1.123", "H -1.599 -0.458 -0.035", "H -1.284 0.238 -1.486", "H -0.499 1.474 -3.029", "H 0.367 1.404 -1.748"], "saddle 2": ["O -0.189 0.498 1.517", "C 0.624 1.047 0.503", "Si 2.432 0.139 -0.020", "F 3.642 0.776 0.843", "F 2.008 -0.976 1.133", "F 2.467 1.286 -1.210", "F 3.004 -1.012 -1.009", "O 0.074 -0.587 -1.516", "O -2.875 0.057 1.108", "O -2.320 -1.482 -1.047", "H 0.271 -0.256 1.922", "H 1.379 1.740 0.941", "H 0.025 1.752 -0.097", "H 0.011 -0.076 -2.341", "H -0.857 -0.954 -1.327", "H 0.494 0.228 -0.546", "H -3.306 0.896 0.882", "H -1.933 0.288 1.284", "H -2.328 -2.408 -0.761", "H -2.621 -0.957 -0.257"], "the products' complex": ["O -0.524 -1.662 1.002", "C 0.672 -2.270 0.450", "Si 0.628 1.782 -1.417", "F 0.572 0.336 -2.174", "F -0.986 1.552 -0.912", "F 2.216 2.004 -1.943", "F 0.149 3.083 -2.279", "O 0.064 0.447 2.200", "O -2.100 -0.909 -0.815", "O 1.073 1.917 0.184", "H -0.297 -0.776 1.536", "H 1.168 -1.568 -0.234", "H 1.329 -2.524 1.289", "H -0.721 0.881 2.570", "H 0.402 1.053 1.488", "H -3.021 -0.860 -0.514", "H -1.807 0.023 -0.932", "H -1.203 -1.396 0.257", "H 0.366 -3.178 -0.083", "H 2.020 2.067 0.327"], "saddle 3": ["O 2.195 2.374 -0.688", "C 0.763 2.399 -0.836", "Si -0.163 1.279 0.363", "F -1.698 1.866 0.234", "F 0.974 0.097 0.657", "F 0.099 1.990 1.828", "F -1.377 -0.204 1.771", "O -1.339 -2.538 1.248", "O 1.099 -2.678 0.165", "O -0.824 -0.028 -0.912", "H 2.502 1.458 -0.747", "H 0.454 3.439 -0.642", "H 0.482 2.183 -1.883", "H 1.254 -1.716 0.226", "H -2.032 -2.762 0.606", "H -0.468 -2.698 0.784", "H 1.150 -2.882 -0.782", "H -1.377 -1.220 1.528", "H -1.495 0.259 -1.555", "H -0.197 -0.618 -1.366"], "intermediate 2": ["O 0.558 1.475 -0.421", "C -0.634 0.902 0.204", "Si -0.274 -0.571 1.390", "F 0.038 -1.658 2.638", "F -1.936 -0.716 1.698", "F 1.420 -0.300 1.274", "F -0.254 -1.797 0.213", "O 0.786 0.704 -2.740", "O 0.243 -1.751 -2.435", "O -0.201 0.819 2.947", "H 1.326 1.117 0.064", "H -1.166 1.723 0.709", "H -1.283 0.557 -0.616", "H 0.568 -0.313 -2.680", "H 0.692 1.089 -1.724", "H 0.105 1.123 -3.296", "H 1.003 -2.328 -2.614", "H 0.076 -1.824 -1.468", "H -1.003 1.360 3.047", "H -0.065 0.391 3.810"], "saddle 4": ["O 0.614 1.512 -0.303", "C -0.583 1.041 0.368", "Si -0.183 -0.749 1.653", "F 0.144 -1.944 2.745", "F -1.841 -0.834 1.866", "F 1.441 -0.434 1.334", "F -0.267 -1.759 0.309", "O 0.648 0.807 -2.681", "O 0.261 -1.662 -2.363", "O -0.113 0.634 2.875", "H 1.372 1.050 0.099", "H -1.212 1.927 0.578", "H -1.178 0.438 -0.334", "H 0.489 -0.226 -2.611", "H 0.633 1.170 -1.678", "H -0.104 1.197 -3.162", "H 1.055 -2.188 -2.549", "H 0.104 -1.752 -1.397", "H -0.393 1.083 1.791", "H -0.887 0.689 3.462"]}, "run_times": ["search by a learned potential (OrbMol-v2) plus a model of solvation, 2 runs (11 to 20 atoms): 238 to 2,091 s each on 16 vCPUs (AMD EPYC).", "convergence of saddles, with the descents to their ends, by B3LYP-D4 in C-PCM water, in PySCF, 4 runs (20 atoms): 355 to 688 s each on 8 vCPUs (AMD EPYC, Intel Xeon).", "relaxation of the lowest candidates by B3LYP-D4 in C-PCM water, in PySCF, 6 runs (20 atoms): 27 to 444 s each on 8 vCPUs (AMD EPYC, Intel Xeon).", "vibrations by B3LYP-D4 in C-PCM water, in PySCF, 8 runs (20 atoms): 246 to 341 s each on 16 vCPUs (AMD EPYC).", "search by a learned potential (OrbMol-v2) plus a model of solvation, 4 runs (2 to 9 atoms): 11 to 34 s each on 4 vCPUs (AMD EPYC, Intel Xeon).", "relaxation of the lowest candidates by B3LYP-D4 in C-PCM water, in PySCF, 5 runs (2 to 11 atoms): 12 to 117 s each on 4 vCPUs (AMD EPYC, Intel Xeon).", "vibrations by B3LYP-D4 in C-PCM water, in PySCF, 5 runs (2 to 11 atoms): 7 to 113 s each on 4 vCPUs (AMD EPYC).", "def2-TZVPD single points in PySCF, in four functionals in SMD water, and in ωB97M-V also in C-PCM and a vacuum, 13 runs (2 to 20 atoms): 11 to 586 s each on 4 vCPUs (AMD EPYC, Intel Xeon)."]}